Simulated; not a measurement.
{"formula": "Mo2TeSe3", "space_group": "P-6m2", "property": "electronic permittivity and Born charges", "method": {"name": "HSE06 perturbation theory, with the ions held, on the structure from r²SCAN+rVV10", "program": "dft", "known_error": "In our tests of HSE06 on 19 crystals without moments, the electronic permittivity was typically 2% from the measured one, and at worst 35% too low."}, "notes": ["The indices and the reflectance, at normal incidence, hold well below the gap and above the vibrations, and the polarisability is by Clausius and Mossotti's relation. A single permittivity is a mean over directions, and the single index and the reflectance follow from the mean electronic permittivity. The principal indices are listed lowest first, and the birefringence is their spread.", "Tensors have x along a and y in the plane of a and b, and a Born tensor is that of the atom at its site's listed position, with a row for each direction of the field. An element's sites are numbered in the structure's order.", "The structure's stability wasn't tested in HSE06.", "The values leave out spin–orbit coupling.", "The remaining notes are on the crystal's structure and ground state.", "Without spin–orbit coupling, a narrow gap in r²SCAN+rVV10 of a compound of Sb, Te, Hg or Tl can be too wide as well as too narrow."], "caution": "Some of these results are doubtful; see the notes after them.", "values": {"electronic_permittivity": 13.5, "refractive_index": 3.68, "principal_refractive_indices": [2.637, 4.103, 4.103], "birefringence": 1.465, "reflectance_below_the_gap": 0.328, "electronic_polarisability_Å3_per_formula_unit": 25.2, "electronic_permittivity_tensor": [[16.8, 0, 0], [0, 16.8, 0], [0, 0, 6.96]], "born_charges_e": [{"site": "Mo1", "mean": -1.47, "tensor": [[-1.76, 0, 0], [0, -1.76, 0], [0, 0, -0.9]]}, {"site": "Mo2", "mean": -2.52, "tensor": [[-3.34, 0, 0], [0, -3.34, 0], [0, 0, -0.87]]}, {"site": "Mo3", "mean": -1.47, "tensor": [[-1.75, 0, 0], [0, -1.75, 0], [0, 0, -0.92]]}, {"site": "Te", "mean": 1.24, "tensor": [[1.66, 0, 0], [0, 1.66, 0], [0, 0, 0.4]]}, {"site": "Se1", "mean": 0.74, "tensor": [[0.88, 0, 0], [0, 0.88, 0], [0, 0, 0.45]]}, {"site": "Se2", "mean": 0.75, "tensor": [[0.88, 0, 0], [0, 0.88, 0], [0, 0, 0.5]]}, {"site": "Se3", "mean": 0.74, "tensor": [[0.88, 0, 0], [0, 0.88, 0], [0, 0, 0.45]]}]}, "structure": {"cell": {"a": 3.361, "c": 26.754}, "sites": [["Mo", "1a", 0, 0, 0], ["Mo", "1b", 0, 0, 0.5], ["Mo", "2h", "1/3", "2/3", 0.2428], ["Te", "2h", "1/3", "2/3", 0.4303], ["Se", "2g", 0, 0, 0.1815], ["Se", "2g", 0, 0, 0.3041], ["Se", "2h", "1/3", "2/3", 0.0613]], "relaxed_in": "r²SCAN+rVV10", "starting_structure": "a calculated one from the Alexandria database"}, "ground_state": {"method": "r²SCAN+rVV10", "program": "dft", "energy_above_hull_meV_per_atom": 23, "magnetic_order": "none"}, "notes_on_the_results": {"notes": ["Where the gap without exact exchange is narrow or closed, as it is here, HSE06's electronic permittivity can be far off."]}, "run_times": {"this_property": ["HSE06 single point (12 atoms, 49 k-points): 35 s on 16 vCPUs (Intel Xeon).", "HSE06 DFPT permittivity and Born charges with their ground state (12 atoms, 49 k-points, further k-points of its own for the field's response): 3.5 min on 32 vCPUs (Intel Xeon).", "Together these used 2.0 vCPU-hours."]}}